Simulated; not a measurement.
{"formula": "MnAu2(CN)8·8H2O", "space_group": "P-1", "property": "relaxed structure and formation energy", "method": {"name": "r²SCAN+rVV10", "program": "dft", "known_error": "On molecular and organic crystals with hydrogen in our tests, none with a Hubbard U, it put 14 formation energies 0.1 eV per atom below their measured enthalpies, and made volumes 5% too small, on average. Its competing phases and elements may have used one too. Put on one zero, their energies agreed within 0.13 meV per atom in nine of ten, but about one magnetic run in fifty ended in another state."}, "notes": ["The values with spin–orbit coupling rest on a further run, with no atom moved and the spins started along c. All the others leave it out.", "The hull is built from a list of measured and predicted phases of these elements, in the same method. Most of those were relaxed by a learned potential and then loosely by DFT, which in a few left the potential's cell as it was.", "In our tests the cohesive energies of 22 transition metals missed by 0.4 eV per atom on average, and a compound carries its elements' errors in proportion.", "The formation energy leaves out zero-point energy, which matters with so much hydrogen.", "A label such as Au1 counts that element's sites, in the structure's order.", "Our list of phases has no other structure of this formula, so none was compared.", "Without a U, the gap in r²SCAN+rVV10 of a compound with moments on an open d shell can be several times too narrow.", "r²SCAN+rVV10 can choose the wrong magnetic order, or give one to a crystal that really has none."], "caution": "Some of these results are doubtful; see the notes after them.", "structure": {"cell": {"a": 6.406, "b": 8.312, "c": 10.249, "alpha": 93.72, "beta": 104.51, "gamma": 99.54}, "sites": [["Mn", "1a", 0, 0, 0], ["Au", "1f", 0.5, 0, 0.5], ["Au", "1g", 0, 0.5, 0.5], ["C", "2i", 0.0063, 0.4248, 0.6813], ["C", "2i", 0.0984, 0.7299, 0.5891], ["C", "2i", 0.3272, 0.0077, 0.3103], ["C", "2i", 0.4519, 0.2236, 0.5525], ["O", "2i", 0.0181, 0.2654, 0.0303], ["O", "2i", 0.2671, 0.0324, 0.9074], ["O", "2i", 0.4013, 0.4518, 0.163], ["O", "2i", 0.4118, 0.7018, 0.0007], ["N", "2i", 0.0158, 0.3844, 0.7878], ["N", "2i", 0.156, 0.8628, 0.6422], ["N", "2i", 0.2312, 0.0128, 0.1997], ["N", "2i", 0.4271, 0.3536, 0.5842], ["H", "2i", 0.0206, 0.3112, 0.944], ["H", "2i", 0.1478, 0.3315, 0.0972], ["H", "2i", 0.2435, -0.0042, 0.8118], ["H", "2i", 0.262, 0.7227, 0.973], ["H", "2i", 0.3928, 0.125, 0.9355], ["H", "2i", 0.4059, 0.6181, 0.0642], ["H", "2i", 0.4727, 0.4969, 0.2567], ["H", "2i", 0.4995, 0.393, 0.1265]], "relaxed_in": "r²SCAN+rVV10", "before_relaxation": {"source": "a measured one from the Crystallography Open Database", "space_group": "P-1", "cell": {"a": 6.682, "b": 8.584, "c": 10.192, "alpha": 93.06, "beta": 104.63, "gamma": 99.9}, "sites": [["Mn", "1a", 0, 0, 0], ["Au", "1f", 0.5, 0, 0.5], ["Au", "1g", 0, 0.5, 0.5], ["C", "2i", 0.004, 0.4243, 0.6808], ["C", "2i", 0.1087, 0.72, 0.5925], ["C", "2i", 0.3244, 0.0038, 0.3111], ["C", "2i", 0.4469, 0.2146, 0.5494], ["O", "2i", 0.0195, 0.2571, 0.0313], ["O", "2i", 0.256, 0.0361, 0.9046], ["O", "2i", 0.3991, 0.4465, 0.172], ["O", "2i", 0.4166, 0.7054, 0.0029], ["N", "2i", 0.0097, 0.3847, 0.7871], ["N", "2i", 0.1706, 0.8435, 0.6482], ["N", "2i", 0.2256, 0.0073, 0.203], ["N", "2i", 0.42, 0.338, 0.5775], ["H", "2i", 0.0102, 0.3016, 0.9496], ["H", "2i", 0.1467, 0.3006, 0.0947], ["H", "2i", 0.2075, 0.0059, 0.8112], ["H", "2i", 0.2838, 0.7297, 0.9856], ["H", "2i", 0.321, 0.1405, 0.9196], ["H", "2i", 0.4251, 0.622, 0.056], ["H", "2i", 0.4811, 0.5142, 0.2476], ["H", "2i", 0.4848, 0.4106, 0.1251]]}}, "values": {"formation_energy_eV_per_atom": -0.391, "energy_above_hull_meV_per_atom": 299, "cohesive_energy_eV_per_atom": 4.37, "band_gap_eV": 1.73, "gap_is_direct": false, "least_direct_gap_eV": 1.74, "density_g_per_cm3": 2.57, "volume_Å3_per_atom": 12.04, "magnetic_order": "ferromagnetic", "kind_of_order_is_decided_in_this_method": false, "net_moment_μB_per_formula_unit": 5.0, "formation_energy_with_spin_orbit_eV_per_atom": -0.395, "band_gap_with_spin_orbit_eV": 1.74, "dimensions_of_bonding": 1, "is_polar": false, "nearest_neighbours_Å": {"O–H": 0.97, "C–N": 1.15, "Au–C": 1.99, "Mn–O": 2.14}, "neighbours": {"Mn": "4 O (2 at 2.14 and 2 at 2.19 Å) and 2 N at 2.19 Å [MnO₄N₂ octahedron]", "Au1 and Au2": "4 C at 1.99 to 2.00 Å [AuC₄ square]", "C1, C2, C3 and C4": "1 N at 1.15 to 1.16 Å and 1 Au at 1.99 to 2.00 Å (N–C–Au 178 to 179°)", "O1 and O2": "2 H at 0.97 to 0.99 Å (104 to 109° apart) and 1 Mn at 2.14 to 2.19 Å", "O3 and O4": "2 H at 0.97 to 0.99 Å (105 to 110° apart)", "N1, N2 and N4": "1 C at 1.15 to 1.16 Å", "N3": "1 C at 1.15 Å and 1 Mn at 2.19 Å (C–N–Mn 170°)", "H1": "1 O at 0.99 Å, facing 1 N at 1.74 Å (O–H···N 177°)", "H2, H5 and H8": "1 O at 0.99 Å, facing 1 O at 1.71 to 1.74 Å (O–H···O 155 to 171°)", "H3 and H7": "1 O at 0.97 Å, facing 1 N at 1.89 to 1.90 Å (O–H···N 161 to 162°)", "H4 and H6": "1 O at 0.98 to 0.99 Å, facing 1 O at 1.77 to 1.81 Å (O–H···O 162 to 173°)"}, "lowest_mixture_of_other_formulas": [{"formula": "NH4CH2O2N", "space_group": "Ibam", "share_of_atoms": 0.682, "formation_energy_eV_per_atom": -0.731, "structure_is_from": "the Materials Project"}, {"formula": "C", "share_of_atoms": 0.105}, {"formula": "MnCO3", "space_group": "R-3c", "share_of_atoms": 0.093, "formation_energy_eV_per_atom": -1.782, "structure_is_from": "the Materials Project"}, {"formula": "N2", "space_group": "P4_2/mnm", "share_of_atoms": 0.062, "formation_energy_eV_per_atom": -0.047, "structure_is_from": "the Materials Project"}, {"formula": "Au", "share_of_atoms": 0.046}, {"formula": "Mn3O4", "space_group": "I4_1/amd", "share_of_atoms": 0.011, "formation_energy_eV_per_atom": -2.125}], "energy_above_that_mixture_meV_per_atom": 299}, "measured": ["Measured at 293 K: a = 6.682 Å, b = 8.584 Å, c = 10.192 Å, α = 93.06°, β = 104.63° and γ = 99.90° (Geisheimer et al., Dalton transactions, 2011; COD 7015978). The relaxed volume is 6.6% smaller. In the measured cell, the relaxed fractional coordinates put every atom but H within 0.22 Å of its measured place, and every H within 0.51 Å. A measured place of H is often rough, above all where it was found with X-rays, which hardly see H and put it too near the atom that it is bonded to. One C atom's nearest N in the measured crystal lies at 1.13 Å, and in the relaxed one those two lie 1.16 Å apart. Either the calculation or the measurement may be at fault, since published coordinates are often much less sure than the cell.", "Measured: volume 12.89 Å³/atom (293 K, diffraction)."], "notes_on_the_results": {"notes": ["DFT reaches this structure both by itself and after a learned potential has taken the relaxation's first steps. No distortion of lower symmetry was looked for, except any that an order of spins or orbitals brings, so the crystal may be unstable against one.", "Another state ties with parallel spins, which are shown by convention.", "The lowest orders that were compared lie within 1 meV per magnetic atom of each other, so in this method the crystal would order only below about 10 K, if at all, unless other pairs of spins couple more strongly.", "Its volume ends 7% smaller than in the measured structure from which it began. The calculation leaves out thermal and zero-point expansion.", "The strongest bonds, judged by their lengths, form chains and separate AuC₄N₄ and H₂O groups, and the shortest contact between those is O–H at 1.71 Å. Between atoms other than H it is O–O at 2.66 Å.", "The formation energy is relative to antiferromagnetic δ-Mn (lower in r²SCAN+rVV10 than its usual form), fcc Au, graphite, O₂ molecules, N₂ molecules and H₂ molecules.", "The magnetic order is undecided, since the lowest states are too close to rank with confidence.", "The band gap is indirect, from the zone-boundary point k = (0.5, −0.5, 0) to the zone-boundary point k = (0.5, 0, 0). Both edges of the gap belong to the majority spin. The least direct gap within one spin lies at the zone-boundary point k = (0.5, 0, 0). Here k is in the reciprocal axes of the conventional cell."]}, "run_times": {"relaxation_and_ground_state": ["The learned potential PET-OMat, first guess at the structure, which DFT may not use (43 atoms): 26 s on 4 vCPUs (AMD EPYC).", "r²SCAN+rVV10 single point, 16 runs (spin-polarised): from 11 s (43 atoms, 24 k-points, light settings) to 34 s (86 atoms, 16 k-points, light settings) on 16 vCPUs (AMD EPYC), summing to 4.7 min.", "r²SCAN+rVV10 relaxation, 5 runs (spin-polarised): from 20 s (43 atoms, 12 k-points, 6 steps) to 87 s (86 atoms, 48 k-points, 2 steps) on 16 vCPUs (AMD EPYC), summing to 3.9 min.", "r²SCAN+rVV10 single point with band energies, 3 runs (43 atoms, spin-polarised): from 24 s (12 k-points, bands at 18 k-points) to 76 s (96 k-points, bands at 82 k-points) on 16 vCPUs (AMD EPYC), summing to 2.5 min.", "r²SCAN+rVV10+SOC single point with band energies (43 atoms, 12 k-points, bands at 18 k-points): 3.1 min on 16 vCPUs (AMD EPYC).", "Together these used 3.8 vCPU-hours."]}}